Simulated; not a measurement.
{"material": "amorphous SiO₂/largely crystalline HfO₂ with an oxide layer of 50% Eu and 50% Lu, at 10.9×10¹⁴ cations/cm²", "family": "thinner and thicker dipole layers between amorphous silica and largely crystalline hafnia", "design": {"dopant": "Eu", "codopant": "Lu", "share": 50, "cations": 12}, "added_cations_1e14_per_cm2": {"Eu": 5.44, "Lu": 5.44}, "method": "Learned potentials made this structure. NEP89 quenched the two films, and PET-MAD relaxed them, and then, with every mass set to 25 u, melted the middle of the stack at 5000 K, held it at 3200 K for 4.5 ps, cooled it to 1400 K in 9 ps and then to 100 K, and relaxed it. r²SCAN in VASP at 420 eV (PAW, Γ point, dipole correction) then relaxed it for up to 12 steps, towards 0.12 eV/Å. Atoms tagged 0 stayed where the potentials put them, and those tagged 2 moved as one body. A threshold shift is the vacuum step of a blank, which is the same stack with a layer of HfO₂, less this stack's. The learned potential is poor for open 4f shells, so it melted Y in place of Eu, and only the DFT relaxation tells the two apart. There Eu is trivalent, with its 4f electrons held in the core, so their levels are left out of the gap. Our DFT code has no PAW file of Eu, Gd or Yb with 4f in the core, so VASP calculated these cells. The undoped ones are our DFT code's. The blank's layer has as many cations as this one. What HSE06 adds to the blank is taken from a blank with eight. No cell was tested for whether bonds still join the silica to the hafnia.", "check_against_measurements": "At this dose the method failed its check. With La, Al and Y, mean shifts from the blank were 0.37 V off, where predicting no shift gives 0.29, though the three came out in the measured order. From the stack with no layer, which wasn't the check's zero, they were 0.20 V off. The measured values were interpolated or scaled from other doses, and the other elements and quantities are unchecked at this one. No measured shift was compared for Eu. No measured shift was compared for Lu.", "limits": "There is no silicon channel, gate metal or fixed charge, and the layer was put at the interface by hand. The potentials have no explicit long-range electrostatics. PET-MAD's energies favour large dipoles more than r²SCAN's do, so it probably exaggerates differences between layers. The slab's free faces can set its gap. The melt's height is fixed by an assumed volume for each oxide, which the added thickness mostly repeats.", "note": "This is one small glass. Its step scatters from glass to glass by 0.6 to 1.2 V, depending on the layer, so only the mean of many is a prediction. A state's shares are of its weight inside VASP's PAW spheres, and another division would give other shares.", "zero_of_the_shifts": "The blank only adds HfO₂ to HfO₂, which should shift nothing, yet its vacuum step lies 0.41 ± 0.05 V from that of the stack with no layer, for an unknown cause. So the zero of these shifts is unsure by about that much, and those from the blank were mostly more negative than the measured ones.", "threshold_shift_of_all_cells_V": {"mean": -0.545, "standard_error": 0.083, "cells": 128, "mean_from_the_stack_with_no_layer": -0.135}, "r2SCAN": {"vacuum_step_hafnia_less_silica_eV": -0.958, "slab_gap_eV": 4.098, "highest_filled_state_shares": {"O": 0.92, "Si": 0.0, "Hf": 0.0, "Eu": 0.02, "Lu": 0.06}, "lowest_empty_state_shares": {"O": 0.14, "Si": 0.0, "Hf": 0.85, "Eu": 0.01, "Lu": 0.0}, "threshold_shift_V": -0.511, "largest_force_left_eV_per_angstrom": 0.364, "dopants": {"Eu": {"effective_coordination_number": 5.0, "oxygen_bond_angstrom": 2.298, "share_of_its_oxygens_on_Si": 0.33, "share_of_its_oxygens_on_Hf": 0.52}, "Lu": {"effective_coordination_number": 4.83, "oxygen_bond_angstrom": 2.16, "share_of_its_oxygens_on_Si": 0.5, "share_of_its_oxygens_on_Hf": 0.38}}, "Si_O_Si_bridges": 40, "oxygens_on_one_Si": 16, "O_O_bonds": 0}, "structure_from_the_learned_potentials": {"cell_angstrom": [10.5, 10.5, 31.0], "elements": "O O Si O O O O O O O Si O O O Si Si O O Si Si O O Si Si O O Si O Si Si O Si Si Si Si Si O Si Si O Si O Si O O O O O Si O O O O O O Si O O O O O O O Si O O Si O O O O O O Hf Hf Hf O O O Hf O O O O O Hf O O O Hf Hf Hf O O O Hf O O O O O Hf O O O O O O O Hf O O O O Hf O Hf O O Hf Hf O O O Hf O O O O O Hf O Hf Hf Hf Hf O Hf O O O Hf O Hf Eu O O O O Lu O Lu O O Lu O O O Lu O Lu O Eu Lu Eu Eu O O Eu O O O Eu O", "tags": "101000101101001011110110100000111000111111111010111100001000001000010111221122212111221111121222212112122121221211111212211122222221111211122221111111111111111111111111111111", "positions_angstrom": [[8.675, 8.638, 10.303], [10.096, 2.97, 6.332], [0.912, 10.122, 11.552], [10.276, 7.886, 8.455], [8.275, 9.634, 7.812], [0.673, 5.413, 7.574], [8.121, 4.841, 10.606], [6.567, 9.819, 5.667], [1.074, 6.195, 9.99], [0.305, 0.999, 12.089], [7.968, 6.648, 6.681], [9.61, 8.14, 16.862], [10.433, 0.871, 7.876], [6.603, 4.826, 8.673], [5.216, 7.91, 13.829], [10.237, 1.318, 6.322], [4.638, 3.808, 13.492], [8.241, 10.318, 12.053], [7.15, 0.668, 11.152], [2.115, 5.409, 11.007], [8.426, 7.992, 5.825], [3.316, 2.0, 11.457], [5.632, 4.88, 12.835], [3.906, 7.888, 8.231], [6.438, 7.106, 10.384], [9.047, 0.356, 5.697], [1.273, 0.52, 8.708], [5.052, 3.951, 6.851], [8.095, 9.594, 6.199], [8.754, 8.41, 8.764], [5.578, 4.868, 11.203], [5.636, 8.504, 10.652], [3.125, 2.685, 9.968], [2.573, 0.771, 6.168], [4.541, 2.48, 7.302], [5.128, 10.182, 6.332], [5.368, 8.711, 12.278], [10.044, 2.22, 12.854], [8.862, 8.811, 11.887], [8.308, 7.576, 12.691], [6.663, 5.487, 10.171], [6.284, 8.269, 14.972], [3.117, 5.776, 17.334], [2.925, 4.295, 10.08], [2.902, 6.601, 11.763], [2.347, 10.496, 7.603], [6.065, 1.22, 12.224], [4.578, 6.407, 8.082], [8.817, 3.362, 10.204], [9.679, 3.24, 11.607], [5.388, 6.34, 13.478], [7.865, 1.955, 10.305], [7.896, 7.128, 8.25], [5.435, 1.147, 7.014], [3.135, 2.264, 6.506], [9.962, 4.317, 7.294], [6.339, 9.976, 10.284], [4.354, 2.448, 8.909], [2.32, 7.533, 7.992], [6.473, 6.124, 6.324], [8.878, 5.3, 6.571], [1.109, 0.936, 5.487], [4.279, 8.446, 9.739], [0.96, 6.769, 8.468], [9.624, 3.639, 8.741], [4.681, 8.892, 7.217], [5.628, 5.337, 7.474], [1.825, 1.921, 9.335], [3.78, 10.468, 5.408], [10.493, 8.894, 12.149], [2.961, 7.094, 18.281], [0.944, 10.039, 9.936], [5.815, 5.729, 23.581], [7.07, 2.227, 25.163], [8.478, 3.983, 19.093], [6.008, 2.231, 21.467], [8.538, 5.731, 23.768], [5.816, 2.228, 23.581], [5.778, 0.478, 25.538], [3.413, 7.298, 20.208], [5.776, 7.484, 25.537], [2.035, 2.702, 20.091], [1.731, 0.291, 21.09], [9.757, 2.15, 19.781], [0.523, 3.98, 25.529], [9.654, 7.479, 24.056], [4.579, 7.55, 21.961], [2.341, 5.414, 20.888], [7.363, 5.3, 18.23], [6.091, 1.476, 17.383], [0.312, 9.243, 21.392], [7.072, 9.226, 25.163], [7.062, 0.484, 20.968], [3.29, 2.23, 23.777], [5.818, 9.224, 23.579], [9.652, 3.979, 24.055], [0.524, 0.479, 25.53], [7.039, 7.909, 20.974], [8.54, 9.228, 23.769], [9.648, 3.713, 17.287], [9.884, 9.58, 19.588], [4.402, 7.482, 24.067], [1.574, 7.811, 20.8], [8.219, 7.478, 25.586], [2.964, 3.98, 25.589], [2.006, 10.335, 18.343], [5.776, 3.982, 25.538], [1.538, 2.382, 16.729], [8.217, 3.979, 25.581], [1.815, 9.228, 25.163], [10.248, 3.952, 21.951], [0.522, 7.479, 25.53], [4.726, 3.874, 21.967], [10.179, 5.141, 19.583], [0.429, 5.808, 21.345], [8.772, 1.968, 13.835], [0.491, 2.077, 21.374], [0.566, 5.723, 23.573], [4.35, 5.868, 16.338], [1.816, 5.727, 25.161], [7.071, 5.729, 25.162], [4.78, 5.761, 19.958], [4.627, 0.59, 21.933], [0.824, 10.375, 15.828], [9.653, 0.48, 24.057], [3.288, 9.232, 23.777], [2.963, 0.48, 25.592], [3.288, 5.731, 23.775], [0.562, 2.227, 23.575], [8.219, 0.478, 25.584], [4.404, 0.48, 24.068], [9.779, 0.497, 21.943], [8.416, 0.54, 19.438], [3.302, 0.553, 19.755], [5.772, 9.266, 21.45], [4.404, 3.982, 24.066], [7.281, 3.818, 20.885], [0.251, 9.635, 17.602], [8.403, 5.648, 15.25], [0.565, 9.225, 23.575], [8.536, 2.228, 23.769], [1.817, 2.229, 25.161], [2.962, 7.48, 25.59], [3.692, 4.046, 20.213], [7.628, 9.291, 16.349], [6.944, 10.183, 18.206], [3.247, 4.388, 18.259], [9.284, 0.457, 17.392], [9.832, 7.45, 21.942], [1.109, 3.77, 18.243], [4.717, 2.228, 19.901], [2.71, 0.766, 16.267], [2.314, 9.697, 12.174], [7.103, 4.354, 13.298], [2.652, 3.112, 13.242], [3.72, 8.436, 14.153], [6.762, 0.648, 15.66], [0.349, 6.593, 14.204], [10.173, 6.211, 16.19], [1.578, 5.461, 16.809], [1.937, 7.696, 13.217], [7.429, 2.231, 18.674], [6.38, 5.906, 21.392], [4.11, 0.218, 12.623], [9.05, 5.633, 13.216], [6.437, 5.284, 16.291], [6.138, 3.141, 16.188], [1.463, 4.539, 12.19], [6.537, 2.318, 14.156], [4.237, 9.26, 20.002], [4.239, 0.927, 17.748], [0.613, 2.747, 13.961], [10.087, 1.99, 15.914], [3.556, 1.286, 14.288]]}, "structure_after_r2SCAN": {"cell_angstrom": [10.5, 10.5, 31.0], "elements": "O O Si O O O O O O O Si O O O Si Si O O Si Si O O Si Si O O Si O Si Si O Si Si Si Si Si O Si Si O Si O Si O O O O O Si O O O O O O Si O O O O O O O Si O O Si O O O O O O Hf Hf Hf O O O Hf O O O O O Hf O O O Hf Hf Hf O O O Hf O O O O O Hf O O O O O O O Hf O O O O Hf O Hf O O Hf Hf O O O Hf O O O O O Hf O Hf Hf Hf Hf O Hf O O O Hf O Hf Eu O O O O Lu O Lu O O Lu O O O Lu O Lu O Eu Lu Eu Eu O O Eu O O O Eu O", "tags": "101000101101001011110110100000111000111111111010111100001000001000010111221122212111221111121222212112122121221211111212211122222221111211122221111111111111111111111111111111", "positions_angstrom": [[8.723, 8.694, 10.286], [10.096, 2.97, 6.332], [0.933, 10.139, 11.433], [10.276, 7.886, 8.455], [8.275, 9.634, 7.812], [0.673, 5.413, 7.574], [8.155, 4.891, 10.561], [6.567, 9.819, 5.667], [1.041, 6.19, 10.004], [0.11, 0.991, 11.624], [7.968, 6.648, 6.681], [10.035, 8.215, 16.647], [10.433, 0.871, 7.876], [6.603, 4.826, 8.673], [5.426, 8.121, 13.767], [10.237, 1.318, 6.322], [4.725, 4.072, 13.518], [8.211, 10.311, 12.051], [7.232, 0.686, 11.042], [2.162, 5.486, 11.013], [8.426, 7.992, 5.825], [3.362, 2.147, 11.472], [5.736, 5.084, 12.805], [3.906, 7.888, 8.231], [6.484, 7.158, 10.331], [9.047, 0.356, 5.697], [1.273, 0.52, 8.708], [5.052, 3.951, 6.851], [8.095, 9.594, 6.199], [8.754, 8.41, 8.764], [5.624, 4.913, 11.18], [5.718, 8.577, 10.566], [3.122, 2.744, 9.966], [2.573, 0.771, 6.168], [4.541, 2.48, 7.302], [5.128, 10.182, 6.332], [5.509, 8.91, 12.173], [10.144, 2.22, 12.555], [8.906, 8.839, 11.876], [8.405, 7.561, 12.629], [6.694, 5.536, 10.148], [6.578, 8.493, 14.829], [3.596, 6.115, 16.641], [2.907, 4.357, 10.038], [2.919, 6.759, 11.665], [2.347, 10.496, 7.603], [6.124, 1.332, 12.011], [4.578, 6.407, 8.082], [8.841, 3.416, 10.159], [9.832, 3.4, 11.464], [5.525, 6.619, 13.198], [7.996, 1.972, 10.261], [7.896, 7.128, 8.25], [5.435, 1.147, 7.014], [3.135, 2.264, 6.506], [9.962, 4.317, 7.294], [6.435, 10.027, 10.122], [4.354, 2.448, 8.909], [2.32, 7.533, 7.992], [6.473, 6.124, 6.324], [8.878, 5.3, 6.571], [1.109, 0.936, 5.487], [4.321, 8.495, 9.711], [0.96, 6.769, 8.468], [9.624, 3.639, 8.741], [4.681, 8.892, 7.217], [5.628, 5.337, 7.474], [1.838, 1.909, 9.362], [3.78, 10.468, 5.408], [10.544, 8.948, 12.114], [3.372, 7.406, 17.619], [1.065, 9.911, 9.84], [6.657, 6.121, 22.741], [7.911, 2.619, 24.323], [9.374, 4.286, 18.597], [6.909, 2.669, 20.699], [9.38, 6.123, 22.928], [6.657, 2.62, 22.741], [6.619, 0.87, 24.698], [4.205, 7.644, 19.434], [6.618, 7.876, 24.697], [2.959, 2.956, 19.365], [2.536, 0.661, 20.544], [10.75, 2.49, 18.984], [1.365, 4.372, 24.689], [10.496, 7.871, 23.216], [5.46, 7.917, 21.116], [3.21, 5.738, 20.168], [8.211, 5.683, 17.932], [6.662, 1.811, 17.264], [1.199, 9.578, 20.672], [7.914, 9.618, 24.323], [7.943, 0.919, 20.632], [4.132, 2.622, 22.937], [6.66, 9.616, 22.739], [10.494, 4.371, 23.215], [1.365, 0.871, 24.69], [7.893, 8.359, 20.046], [9.381, 9.62, 22.929], [10.313, 3.97, 16.726], [10.528, 9.746, 19.082], [5.244, 7.874, 23.227], [2.421, 8.121, 20.153], [9.061, 7.869, 24.746], [3.806, 4.371, 24.749], [2.54, 10.494, 17.914], [6.618, 4.374, 24.698], [2.124, 2.511, 15.948], [9.059, 4.371, 24.741], [2.656, 9.62, 24.322], [11.082, 4.328, 21.111], [1.364, 7.871, 24.69], [5.562, 4.268, 21.133], [11.074, 5.518, 18.783], [1.301, 6.202, 20.551], [8.918, 2.122, 13.602], [1.392, 2.446, 20.632], [1.408, 6.115, 22.733], [4.849, 6.347, 15.7], [2.658, 6.119, 24.321], [7.913, 6.121, 24.322], [5.561, 6.135, 19.008], [5.358, 0.984, 21.01], [1.354, 10.331, 15.393], [10.495, 0.872, 23.217], [4.129, 9.624, 22.937], [3.805, 0.872, 24.752], [4.13, 6.123, 22.935], [1.404, 2.619, 22.735], [9.061, 0.87, 24.744], [5.246, 0.872, 23.228], [10.564, 0.91, 21.078], [9.291, 0.872, 19.107], [4.035, 0.87, 19.189], [6.623, 9.691, 20.52], [5.246, 4.374, 23.226], [8.23, 4.172, 20.362], [0.816, 9.653, 17.154], [8.839, 5.682, 15.016], [1.406, 9.616, 22.735], [9.378, 2.62, 22.928], [2.658, 2.621, 24.321], [3.804, 7.871, 24.75], [4.509, 4.416, 19.406], [8.002, 9.398, 16.358], [7.465, 10.522, 18.262], [3.882, 4.712, 17.516], [9.804, 0.468, 17.026], [10.659, 7.8, 21.152], [1.866, 3.877, 17.487], [5.678, 2.67, 19.052], [3.229, 0.73, 15.877], [2.334, 9.916, 12.16], [7.192, 4.563, 13.306], [2.838, 3.22, 13.366], [3.95, 8.751, 14.09], [7.339, 0.87, 15.606], [0.588, 6.803, 14.006], [10.546, 6.279, 15.991], [2.126, 5.637, 16.101], [2.138, 7.915, 13.18], [8.288, 2.523, 18.281], [7.248, 6.331, 20.479], [4.246, 0.331, 12.389], [9.405, 5.638, 12.944], [6.913, 5.506, 16.047], [6.51, 3.381, 16.076], [1.619, 4.621, 12.262], [6.597, 2.413, 14.015], [4.968, 9.547, 19.217], [4.767, 1.166, 17.274], [0.862, 2.478, 13.564], [10.388, 2.059, 15.542], [4.163, 1.426, 14.083]]}, "run_times": ["melt and quench of 2 cells with the learned potential PET-MAD, 64 runs (174 atoms): 2,977 to 5,186 s each on 4 vCPUs (AMD EPYC, Intel Xeon).", "r²SCAN relaxation in VASP, 128 runs (174 atoms): 2,202 to 7,858 s each on 16 vCPUs (AMD EPYC, Intel Xeon).", "HSE06 single point in VASP, 4 runs (174 atoms): 1,638 to 2,605 s each on 16 vCPUs (AMD EPYC, Intel Xeon)."]}